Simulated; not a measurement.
{"title": "F• breaking the Si–Si back bond of (*Si)₂SiF₂, on Si(100)-(2×1), with one H on each dimer atom (after 1 HF)", "sort": "a radical's attack on a back bond", "process": "chemical etching, by neutral molecules or atoms in a vacuum, with no ions, light or solvent", "equation": "(*Si)₂SiF₂ + F(g) → (*Si)SiF₃ + *Si•", "notation": "A star marks an atom that is bound to the rest of the solid, a dot a dangling bond, and (g) one molecule or atom in the gas.", "surface": "Si(100)-(2×1), with one H on each dimer atom. On the reacting Si atom, F took the place of H. The surface had already been through (*Si)₂(*SiH)SiF + HF(g) → (*Si)₂SiF₂ + *SiH₂. Each earlier step gave the lowest such product that a search found, whatever its barrier.", "molecules": ["F, fluorine atom"], "series": [{"series": "A radical breaks one of a surface atom's bonds (the etchant: F; the atom's end groups: F₂; the atom's bonds to the solid: 2; the atom that the radical attacks: the reacting one; the earlier steps: 1 × HF; the kind of bond: one to the solid)", "what_changes": "the surface and its site, and where an atom has unlike bonds the one that breaks", "here": "Si(100)-(2×1), with one H on each dimer atom; site 1; (*Si)₂SiF₂; bond to *Si (a back bond)"}, {"series": "A radical breaks one of a surface atom's bonds (the etchant: F; the surface: Si(100)-(2×1), with one H on each dimer atom; the site: 1; the atom's end groups at first: F; the atom that the radical attacks: the reacting one; the kind of bond: one to the solid; the earlier steps' gas: HF)", "what_changes": "the number of earlier steps on that atom, and where an atom has unlike bonds the one that breaks", "here": "1, (*Si)₂SiF₂, bond to *Si (a back bond)"}, {"series": "A radical breaks one of a surface atom's bonds (the etchant: X; the surface: Si(100)-(2×1), with one H on each dimer atom; the site: 1; the bond: to *Si (a back bond); the atom's end groups: X₂; the atom's bonds to the solid: 2; the atom that the radical attacks: the reacting one; the earlier steps: 1 × HX)", "what_changes": "the halogen X", "here": "F"}], "method": {"slab": "The slab was cut from the bulk crystal, with 7 atomic layers and an H-capped back. The lowest 2 layers and their H are held. For this record DFT relaxed all but the 32 held atoms of the slab's 82 (Si₅₆H₂₄F₂), in a periodic cell of 10.87 by 10.87 Å at 90° (1.18 nm²) that is 25 Å high.", "dft": "Plane-wave PAW DFT, with a cutoff of 570 eV (around which the plane waves fade out), a 2×2 mesh of k-points shifted from Γ by 0.5 and 0.5 of a step, Gaussian smearing of 0.01 eV and a dipole correction. Each gas is one molecule in a box, at the same cutoff. Structures were converged on r²SCAN+rVV10's own forces, to 0.03 eV/Å unless a doubt says otherwise, by our optimiser, in which a learned potential only chooses the next point. Each energy is then a single point with a search for lower electronic states, magnetic ones included. The values in HSE06-D3(BJ), rev-vdW-DF2 and RPBE are such single points on r²SCAN+rVV10's structures, and not those methods' own minima or saddles. RPBE has no dispersion term, so can put a state that dispersion binds, as it does a large adsorbed molecule, far too high.", "search": "Paths were searched with the potential PET-MAD (PET-MAD-S 1.6, learned from r²SCAN without spin), with D3(BJ) added. From 2 choices of reacting atoms it relaxed 98 poses with the bonds half made, tried to climb from 5 of them to saddles, and drove the bonds from 26 other starts, and found 27 paths, repeats included. The lowest paths, if any, were then tried in DFT. A lower path, or another reaction altogether, may exist. Any barrier between the gas and the path's start wasn't searched for in DFT. Beside those counts, a second search from 24 new starts, with another learned potential, offered DFT no further path. Paths that begin after some other reaction were refused. The lowest product was also sought by a second search, from new starts. Products with no other broken bond were also sought from every side of the bond. The searches for paths gave DFT none of this step. In a further try DFT led the etchant to the bond along 5 open lines, which PET-MAD had helped to choose. On a line, one of the etchant's atoms was held near points 0.2 Å apart while the rest relaxed roughly, and was then let go. Saddles were sought freely from the humps of any line that ended as asked. Of 5 starts, 5 gave the step's new bonds with no other change, and none took the etchant to another atom or bond. The path that is given came from that try.", "clusters": "A value “on a cluster” is the slab's in HSE06-D3(BJ), plus the named method's less HSE06-D3(BJ)'s on H12F3Si6, which is cut from each structure around the reacting atoms, with H on its 11 cut bonds. A gas is its own cluster. Those runs are the DFT code's, all-electron and scalar-relativistic, with the functionals in x2c-TZVPPall with added diffuse functions, and with no counterpoise correction. CCSD(T) is on restricted Hartree–Fock orbitals, with a frozen core and frozen natural orbitals, in x2c-TZVPPall, and MP2 adds the step to x2c-QZVPPall with diffuse functions, without extrapolating. Whatever the cluster leaves out, such as most of a molecule's binding by dispersion, stays the hybrid's. As a test of the cut, the change from r²SCAN+rVV10 to HSE06-D3(BJ) in the reaction energy differs by 0.01 eV between cluster and slab, or 0% of that value.", "zero_point_terms": "They are harmonic, from the vibrations of 10 atoms at and around the reacting bonds, with all the others held.", "warnings": "The optimiser's points go through the program's interface for dynamics, which can warn of a trajectory's energy whenever the search jumps to an unrelated structure. A real change of electronic state at a given structure shows against its single point, and is then listed as a doubt."}, "known_errors": ["For five abstractions of H from silanes and germane by H or Br atoms in the gas, whose measured activation energies are 0.03 to 0.22 eV, r²SCAN+rVV10 and HSE06-D3(BJ) gave no barrier, and CCSD(T) on r²SCAN+rVV10's paths was 67% too low, so all missed our mark. The highest step of one atom's removal didn't predict the measured activation energies of eight whole etches of Si and SiO₂, and missed our mark. Three of those, all by halogens or their atoms, had a stage for which no path to a stable product was found, and the other five were off by 0.8 eV on average (about 80%).", "In a random 44 steps with a whole barrier, a harder search from another seed moved that by a mean 0.04 eV (3%), and lowered no highest saddle by over 0.05 eV, but in two it found only a barrier 0.3 or 0.5 eV (5 or 48%) higher. Of eight with a partial or stray path, it lowered one by 1.05 eV (75% of those barriers' mean). Of 11 with no barrier, it gave a saddle in one. ", "Energies are electronic ones, extrapolated to no smearing, with no zero-point, thermal or entropy terms and no spin–orbit coupling. They hold for this slab and coverage, and the slab's size wasn't varied for this case.", "A surface that earlier steps prepared may not be in its lowest form. "], "doubts": ["Semilocal DFT spreads an unpaired electron too widely, which usually lowers a radical's barriers, and can remove them.", "This is the flat monohydride, whereas a wafer that was last cleaned in HF is rougher and richer in H.", "Some of these results are doubtful; see the notes after them."], "reacting_bonds": {"mechanism_searched": "The radical binds to the reacting Si atom, and the bond parts. An attack on the bond's other atom is another step.", "site_and_mechanism": "directly", "bonds_to_form": ["Si49–F83"], "bonds_to_break": ["Si49–Si41"]}, "outcome": "No barrier was found along this path. DFT followed it to the reacted state. It starts 0.58 eV below the reactants apart, with the gas's nearest atom 2.8 Å from one of the surface's. The etchant was led in along one line, and was let go 2.3 Å from the atom at which it was aimed. From any point to a later one the energy rose by no more than 0.01 eV. A free etchant may well be drawn to another atom first.", "values": [{"quantity": "barrier from the path's start to its end", "definition": "No saddle was found, in r²SCAN+rVV10. The other methods didn't test that.", "eV": {"r²SCAN+rVV10": 0.0}}, {"quantity": "reaction energy", "definition": "The energy of the path's end less that of the reactants apart. It's negative where the step releases energy. The product is the minimum in which this path ends, and may not be the lowest.", "eV": {"r²SCAN+rVV10": -4.03, "CCSD(T) on a cluster": -3.93, "HSE06-D3(BJ)": -3.8, "rev-vdW-DF2": -4.1, "RPBE": -3.67, "ωB97M-V on a cluster": -3.93}, "agreement": "The slab's 3 methods with dispersion agree on the sign, and span 0.30 eV, or 7% of r²SCAN+rVV10's value. RPBE, without dispersion, has the same sign as r²SCAN+rVV10.", "zero_point_term_to_add_eV": {"r²SCAN+rVV10": 0.06}}], "notes": ["A separate search over sites and conformers found no product of this equation alone that lies more than 0.05 eV below this path's."], "states": {"about": "All of these are r²SCAN+rVV10's, unless a key names another method. An atom's number is its place in the cell, and a bonded neighbour is any atom within about 1.3 times the sum of the covalent radii, which at a saddle can be a mere contact. Energies count from the surface before the step, with any arriving gas far away. Stiff vibrations are the harmonic ones above 1300 cm⁻¹, of the atoms around the reacting bonds alone. Bader's charges are left out where their basins were doubtful, and on a slab with covalent bonds between like atoms, where their signs can mislead. Löwdin's are on another scale, and are too positive by the electrons that their orbitals miss, as their mean shows. Atoms' moments are Hirshfeld's. A slab's gap and edges are those of the whole thin slab at its k-points, surface states and underside included, so they aren't the material's own. Those points omit Γ, so they can overstate even the slab's gap, and serve only to compare states. The dipole is the whole cell's, and is positive where its positive end is on top.", "in_order": [{"state": "the surface before the step", "is": "a minimum", "lengths_Å": {"Si49–Si41": 2.34}, "stiff_vibrations_per_cm": [2166], "bonded_neighbours_Å": {"Si41": "Si49 2.34, Si37 2.35, Si50 2.36, Si34 2.37", "Si49": "F81 1.60, F80 1.61, Si48 2.34, Si41 2.34"}, "loewdin_charges_e": {"Si41": -0.07, "Si49": 1.23, "mean of all atoms": 0.04}, "gap_eV": {"r²SCAN+rVV10": 1.71, "HSE06-D3(BJ)": 2.15}, "band_edges_from_the_vacuum_eV": {"r²SCAN+rVV10": {"highest_filled": -5.43, "lowest_empty": -3.72}, "HSE06-D3(BJ)": {"highest_filled": -5.69, "lowest_empty": -3.54}}, "dipole_e_Å": -0.1}, {"state": "the arriving gas", "is": "an atom of F", "bonded_neighbours_Å": {"F83": "none"}, "loewdin_charges_e": {"F83": 0.0, "mean of all atoms": 0.0}, "moments_muB": {"molecule": 1.0, "F83": 1.0}}, {"state": "the path's start", "is": "no minimum, but the outer end of the line along which the etchant was led", "energy_eV": -0.58, "lengths_Å": {"Si49–F83": 3.65, "Si49–Si41": 2.35}}, {"state": "the path's end", "is": "a minimum", "energy_eV": -4.03, "lengths_Å": {"Si49–F83": 1.59, "Si49–Si41": 3.63}, "stiff_vibrations_per_cm": [2169], "bonded_neighbours_Å": {"Si41": "Si37 2.31, Si50 2.33, Si34 2.35", "Si49": "F81 1.58, F83 1.59, F80 1.59, Si48 2.33", "F83": "Si49 1.59"}, "loewdin_charges_e": {"Si41": 0.01, "Si49": 1.66, "F83": -0.48, "mean of all atoms": 0.04}, "moments_muB": {"cell": 1.0, "Si41": 0.51}, "gap_eV": {"r²SCAN+rVV10": 0.89, "HSE06-D3(BJ)": 1.22}, "dipole_e_Å": -0.15}]}, "structures": {"about": "Positions in Å of the reacting groups and the atoms that hold them, with the vacuum along +z. The minima and saddles are r²SCAN+rVV10's. The slab is periodic in its plane, so two bonded atoms may be printed a cell apart.", "the path's start": "Si34 2.72 8.20 12.46; Si37 5.41 5.39 12.30; Si41 4.15 6.78 13.70; Si48 1.36 3.99 13.72; Si49 2.63 5.52 14.97; Si50 5.95 7.65 14.97; F80 1.62 6.60 15.58; F81 3.37 4.84 16.20; F83 0.73 4.82 18.01", "the path's end": "Si34 2.71 8.16 12.46; Si37 5.44 5.39 12.25; Si41 4.20 6.78 13.63; Si48 1.33 4.02 13.76; Si49 1.66 5.24 15.71; Si50 5.93 7.62 14.95; F80 2.10 6.77 15.69; F81 2.57 4.54 16.80; F83 0.20 5.31 16.34"}, "notes_on_the_results": {"doubts": ["A lower electronic state turned up at the path's end, and was relaxed there. The path itself was followed in a higher one."]}, "run_times": ["r²SCAN+rVV10 relaxation, with the learned potential PET-MAD choosing the steps, 11 runs (80 to 83 atoms): 23 to 800 s each on 16 vCPUs (AMD EPYC, Intel Xeon).", "r²SCAN+rVV10 single point, with a search for lower electronic states, 13 runs (80 to 83 atoms): 44 to 3,223 s each on 16 vCPUs (AMD EPYC, Intel Xeon).", "search for the lowest product with the learned potential PET-MAD and D3(BJ), 3 runs (82 to 83 atoms): 154 to 173 s each on 16 vCPUs (AMD EPYC, Intel Xeon).", "r²SCAN+rVV10 relaxation of a molecule in the DFT code, with the learned potential PET-MAD choosing the steps, 2 runs (1 to 2 atoms): 11 to 19 s each on 8 vCPUs (AMD EPYC).", "r²SCAN+rVV10 single point of a molecule in the DFT code, with a search for lower electronic states, 2 runs (1 to 2 atoms): 17 to 22 s each on 8 vCPUs (AMD EPYC).", "relaxations with the learned potential PET-MAD and D3(BJ) (82 atoms): 130 s on 8 vCPUs (AMD EPYC).", "search for the step's paths with the learned potential PET-MAD and D3(BJ), 2 runs (83 atoms): 283 to 1,477 s each on 16 vCPUs (AMD EPYC).", "starts for a second search with the learned potential PET-MAD and D3(BJ), 2 runs (83 atoms): 162 to 213 s each on 8 vCPUs (AMD EPYC).", "searches for saddles and their ends with a learned potential, and not DFT, 2 runs (83 atoms): 13 to 92 s each on one shared H100.", "r²SCAN+rVV10 search for saddles and their ends in the DFT code, with the learned potential PET-MAD choosing the steps, 2 runs (83 atoms): 1,794 to 1,899 s each on 16 vCPUs (AMD EPYC, Intel Xeon).", "rev-vdW-DF2 single point of a molecule in the DFT code, with a search for lower electronic states (1 atoms): 17 s on 8 vCPUs (AMD EPYC).", "RPBE single point of a molecule in the DFT code, with a search for lower electronic states (1 atoms): 8 s on 8 vCPUs (AMD EPYC).", "HSE06-D3(BJ) single point of a molecule in the DFT code, with a search for lower electronic states (1 atoms): 10 s on 8 vCPUs (AMD EPYC).", "rev-vdW-DF2 single point, with a search for lower electronic states, 3 runs (82 to 83 atoms): 33 to 116 s each on 16 vCPUs (AMD EPYC).", "RPBE single point, with a search for lower electronic states, 3 runs (82 to 83 atoms): 25 to 66 s each on 16 vCPUs (AMD EPYC, Intel Xeon).", "HSE06-D3(BJ) single point, with a search for lower electronic states, 2 runs (82 to 83 atoms): 13 to 17 s each on one H200.", "r²SCAN+rVV10 force constants by finite differences in the DFT code, 4 runs (82 to 83 atoms): 284 to 2,573 s each on 16 vCPUs (AMD EPYC, Intel Xeon).", "r²SCAN+rVV10 force constants by finite differences in the DFT code (1 atoms): 24 s on 8 vCPUs (AMD EPYC).", "search for open lines to the bond with the learned potential PET-MAD and D3(BJ) (83 atoms): 673 s on 16 vCPUs (AMD EPYC).", "r²SCAN+rVV10 search for a direct attack in the DFT code, with the learned potential PET-MAD choosing the steps, 5 runs (83 atoms): 1,886 to 3,691 s each on 16 vCPUs (Intel Xeon).", "first guesses at the step's saddles with the learned potential PET-MAD and D3(BJ) (83 atoms): 204 s on 16 vCPUs (AMD EPYC).", "relaxations with a learned potential, and not DFT (83 atoms): 18 s on one shared H100.", "checks of the proposed structures with the learned potential PET-MAD and D3(BJ) (83 atoms): 14 s on 8 vCPUs (Intel Xeon).", "search for an intact product with the learned potential PET-MAD and D3(BJ) (83 atoms): 481 s on 16 vCPUs (AMD EPYC).", "HSE06-D3(BJ) single point, with a search for lower electronic states (83 atoms): 334 s on 16 vCPUs (Intel Xeon).", "single points of a molecule or a capped cluster in HSE06-D3(BJ), ωB97M-V, r²SCAN+rVV10, in a triple-zeta basis, in the DFT code, 3 runs (1 to 21 atoms): 3 to 24 s each on 8 vCPUs (AMD EPYC).", "CCSD(T) of a molecule or a capped cluster in a triple-zeta basis, with MP2 in a quadruple-zeta one, in the DFT code, 2 runs (20 to 21 atoms): 130 to 706 s each on 16 vCPUs (AMD EPYC, Intel Xeon).", "CCSD(T) of a molecule or a capped cluster in a triple-zeta basis, with MP2 in a quadruple-zeta one, in the DFT code (1 atoms): 5 s on 8 vCPUs (AMD EPYC)."]}